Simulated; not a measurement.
{"formula": "YMg6Ni6", "space_group": "Immm", "property": "relaxed structure and formation energy", "method": {"name": "r²SCAN", "program": "dft", "known_error": "On alloys and other crystals with few anions or none in our tests, it missed measured formation enthalpies by 0.05 eV per atom and volumes by 1.5% on average. Its competing phases and elements may have used any of our builds. Put on one zero, their energies agreed within 0.13 meV per atom in nine of ten, but about one magnetic run in fifty ended in another state."}, "notes": ["A learned potential took the relaxation's first steps, and DFT finished it. No distortion of lower symmetry was looked for, except any that an order of spins or orbitals brings, so the crystal may be unstable against one.", "The hull is built from a list of measured and predicted phases of these elements, in the same method. Most of those were relaxed by a learned potential and then loosely by DFT, which in a few left the potential's cell as it was.", "In our tests the cohesive energies of 22 transition metals missed by 0.4 eV per atom on average, and a compound carries its elements' errors in proportion.", "The states at the Fermi level are averaged over about 0.1 eV.", "A label such as Mg1 counts that element's sites, in the structure's order.", "The formation energy is relative to hcp Y (ferromagnetic in r²SCAN, unlike the real metal; the moments lower that metal by about 40 meV per Y atom), hcp Mg and ferromagnetic fcc Ni.", "Our list of phases has no other structure of this formula, so none was compared."], "values": {"formation_energy_eV_per_atom": -0.13, "energy_above_hull_meV_per_atom": 82, "cohesive_energy_eV_per_atom": 3.38, "band_gap_eV": 0.0, "states_at_fermi_level_per_eV_per_atom": 0.49, "unenhanced_sommerfeld_coefficient_mJ_per_K2_per_mol_of_atoms": 1.16, "density_g_per_cm3": 4.92, "volume_Å3_per_atom": 15.24, "magnetic_order": "none", "dimensions_of_bonding": 3, "is_polar": false, "nearest_neighbours_Å": {"Ni–Ni": 2.54, "Mg–Ni": 2.58, "Y–Mg": 2.91}, "neighbours": {"Y": "8 Mg (2 at 2.91, 4 at 3.06 and 2 at 3.10 Å) and 12 Ni (4 at 3.24 and 8 at 3.37 Å)", "Mg1": "6 Ni (4 at 2.67 and 2 at 2.70 Å), 7 Mg (1 at 2.89, 2 at 3.12 and 4 at 3.23 Å) and 1 Y at 2.91 Å", "Mg2": "6 Ni (4 at 2.67 and 2 at 2.72 Å), 7 Mg (1 at 2.73, 2 at 2.90 and 4 at 3.23 Å) and 1 Y at 3.10 Å", "Mg3": "6 Ni (4 at 2.58 and 2 at 2.63 Å), 4 Mg (2 at 2.90 and 2 at 3.12 Å) and 2 Y at 3.06 Å", "Ni1": "4 Ni at 2.58 Å, 6 Mg (2 at 2.63, 2 at 2.70 and 2 at 2.72 Å) and 2 Y at 3.24 Å [distorted icosahedron]", "Ni2": "4 Ni (2 at 2.54 and 2 at 2.58 Å), 6 Mg (2 at 2.58 and 4 at 2.67 Å) and 2 Y at 3.37 Å [icosahedron]"}, "lowest_mixture_of_other_formulas": [{"formula": "Mg2Ni", "space_group": "P6_222", "share_of_atoms": 0.462, "formation_energy_eV_per_atom": -0.123, "structure_is_from": "the Materials Project"}, {"formula": "YMgNi4", "space_group": "F-43m", "share_of_atoms": 0.462, "formation_energy_eV_per_atom": -0.337, "structure_is_from": "the Materials Project"}, {"formula": "Mg", "share_of_atoms": 0.077}], "energy_above_that_mixture_meV_per_atom": 82}, "structure": {"cell": {"a": 5.083, "b": 8.719, "c": 8.937}, "sites": [["Y", "2a", 0, 0, 0], ["Mg", "4g", 0, 0.3343, 0], ["Mg", "4i", 0, 0, 0.3471], ["Mg", "4j", 0.5, 0, 0.1904], ["Ni", "4h", 0, 0.2697, 0.5], ["Ni", "8k", 0.25, 0.25, 0.25]], "relaxed_in": "r²SCAN", "before_relaxation": {"source": "a calculated one from the Alexandria database", "space_group": "Immm", "cell": {"a": 5.118, "b": 8.799, "c": 9.029}, "sites": [["Y", "2a", 0, 0, 0], ["Mg", "4g", 0, 0.3347, 0], ["Mg", "4i", 0, 0, 0.3469], ["Mg", "4j", 0.5, 0, 0.1898], ["Ni", "4h", 0, 0.2697, 0.5], ["Ni", "8k", 0.25, 0.25, 0.25]]}}, "notes_on_the_results": {"notes": ["No lower state came from starting with parallel or opposed spins."]}, "run_times": {"relaxation_and_ground_state": ["The learned potential PET-OMat, first guess at the structure, which DFT may not use (13 atoms): 10 s on 4 vCPUs (AMD EPYC).", "r²SCAN single point, 6 runs (13 atoms): from 17 s (160 k-points, light settings) to 46 s (160 k-points, spin-polarised, light settings) on 4 vCPUs (Intel Xeon), summing to 3.2 min.", "r²SCAN single point, 5 runs: from 19 s (13 atoms, 500 k-points) to 40 s (26 atoms, 80 k-points, spin-polarised, light settings) on 16 vCPUs (Intel Xeon), summing to 2.5 min.", "r²SCAN relaxation (13 atoms, 180 k-points, 4 steps): 11 s on 16 vCPUs (Intel Xeon).", "r²SCAN single point with band energies (13 atoms, 256 k-points, bands at 228 k-points): 11 s on 16 vCPUs (AMD EPYC).", "Together these used 59 vCPU-minutes."]}}